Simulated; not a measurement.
{"formula": "MgPd4", "space_group": "I4/m", "property": "plasma frequency and Fermi velocity", "method": {"name": "r²SCAN", "program": "The DFT code and BoltzTraP2 26.3.1", "known_error": "In our tests on 28 metals, its plasma frequencies missed the measured ones by 13% in the median and were mostly too high, most of all in the magnets Fe and FeSn, at 1.7 and 2.6 times the measured."}, "notes": ["BoltzTraP2 interpolated the bands from 395 irreducible k-points. The sums over the Fermi surface are at 300 K, without spin–orbit coupling. The plasma frequency is Drude's, unscreened. All electrons are taken to have one mean free path λ, which isn't calculated. Correlations that make electrons heavier are left out."], "values": {"plasma_frequency_eV": 2.89, "rms_fermi_velocity_1e5_m_per_s": 2.09, "resistivity_times_mean_free_path_1e-16_ohm_m2": 15.8, "lowest_plasma_frequency_eV": 2.84, "highest_plasma_frequency_eV": 2.91, "resistivity_times_mean_free_path_along_best_axis_1e-16_ohm_m2": 15.1, "resistivity_times_mean_free_path_along_worst_axis_1e-16_ohm_m2": 16.1}, "structure": {"cell": {"a": 6.177, "c": 3.967}, "sites": [["Mg", "2a", 0, 0, 0], ["Pd", "8h", 0.1991, 0.3992, 0]], "relaxed_in": "r²SCAN", "starting_structure": "a calculated one, made by putting other elements into a structure from the Materials Project or the Crystallography Open Database and relaxing it with the learned potential PET-OMat"}, "ground_state": {"method": "r²SCAN", "program": "dft", "energy_above_hull_meV_per_atom": 1, "magnetic_order": "none"}, "notes_on_the_results": {"notes": ["The plasma frequency is 2.91 eV in the ab plane and 2.84 along c, with a root mean square of 2.89. On their own k-mesh, these sums have 1.10 states per eV and atom at the Fermi level.", "The resistivity times λ is 16.1 × 10⁻¹⁶ Ω m² in the ab plane and 15.1 along c, with a harmonic mean of 15.8."]}, "run_times": {"this_property": ["r²SCAN single point with band energies, 3 runs (5 atoms, 640 k-points): from 10 s (bands at 168 k-points) to 17 s (bands at 395 k-points) on 4 vCPUs (AMD EPYC), summing to 42 s.", "BoltzTraP2, band interpolation and Boltzmann transport, 2 runs (5 atoms, 4 bands): 9 s (168 irreducible k-points) and 9 s (395 irreducible k-points) on 4 vCPUs (AMD EPYC).", "Together these used 4.0 vCPU-minutes."]}}